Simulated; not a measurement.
{"material": "amorphous Si₆₇La₂₀Zr₁₃ oxynitride with 35% N", "nominal_atomic_percent": {"La": 7.64, "N": 21.63, "O": 40.16, "Si": 25.6, "Zr": 4.97}, "how_its_cells_were_made": "The learned potential PET-MAD-S 1.6 cooled 6 melts of about 100 atoms (starting temperature 3400 to 4300 K) at 76 to 95 K/ps, with its pressure corrected to DFT's, to 45% of their starting temperature, and then to 300 K in a few ps. VASP, in r²SCAN+rVV10 without spin, then relaxed each glass's atoms and volume at 0 K. Springs kept the hot anions from pairing. So fast a quench leaves more disorder than a real glass has, and the composition may really crystallise or unmix.", "cell": "Number 1 of 6. One cell's values scatter about the glass's.", "atoms_in_the_cell": {"La": 8, "N": 22, "O": 41, "Si": 26, "Zr": 5}, "structure": {"method": "A learned potential's quench, last relaxed in r²SCAN+rVV10 by our DFT code.", "cubic_cell_side_angstrom": 11.005, "positions_angstrom": {"La": [[3.52, 5.85, 1.79], [5.93, 9.31, 3.73], [2.67, 1.45, 10.86], [2.28, 7.12, 8.41], [1.28, 5.68, 5.03], [8.8, 5.23, 0.96], [9.1, 1.73, 9.49], [9.73, 8.88, 5.77]], "N": [[6.56, 1.43, 9.68], [7.64, 5.55, 3.01], [8.54, 7.66, 10.75], [1.14, 1.93, 2.2], [1.18, 10.31, 0.37], [6.14, 8.88, 10.21], [5.1, 8.36, 5.86], [3.18, 8.23, 10.56], [4.2, 10.83, 9.98], [6.0, 6.35, 0.43], [9.74, 9.97, 9.8], [2.56, 7.64, 4.29], [6.94, 6.36, 8.75], [5.46, 4.02, 7.48], [0.38, 3.07, 4.75], [9.87, 3.65, 2.43], [5.0, 6.65, 3.67], [7.92, 1.78, 7.35], [5.74, 10.78, 7.48], [0.82, 0.2, 6.55], [9.96, 5.36, 4.65], [8.32, 10.0, 7.19]], "O": [[10.01, 1.27, 0.87], [2.44, 4.18, 3.4], [2.66, 3.29, 6.96], [9.09, 7.48, 7.81], [3.18, 9.64, 7.3], [8.6, 2.86, 4.73], [9.51, 7.31, 2.88], [3.63, 6.22, 6.23], [7.26, 0.56, 5.1], [4.74, 1.47, 3.27], [8.28, 4.89, 7.08], [3.89, 9.53, 2.72], [7.2, 8.46, 1.8], [8.37, 9.57, 3.71], [1.25, 9.6, 8.78], [0.98, 8.4, 6.61], [10.8, 3.21, 7.94], [9.65, 0.73, 3.61], [4.11, 1.82, 8.44], [9.76, 9.38, 1.45], [2.79, 3.76, 0.19], [0.56, 5.74, 7.26], [2.53, 1.73, 4.61], [5.57, 4.12, 10.1], [1.92, 8.06, 1.84], [1.27, 9.98, 3.43], [4.83, 2.23, 5.83], [1.28, 5.67, 1.08], [9.66, 5.27, 9.18], [7.9, 3.3, 10.95], [5.46, 4.01, 2.93], [0.34, 7.92, 10.75], [6.27, 4.97, 5.26], [4.28, 10.77, 5.19], [8.09, 7.33, 5.13], [0.63, 1.09, 9.47], [0.08, 3.47, 0.08], [7.23, 1.81, 2.82], [4.44, 6.21, 8.91], [5.46, 2.35, 0.94], [1.25, 5.02, 9.47]], "Si": [[9.87, 8.67, 10.9], [8.25, 1.38, 4.03], [6.37, 2.8, 10.62], [4.22, 2.94, 7.24], [4.6, 9.84, 6.55], [6.13, 5.37, 3.69], [4.49, 9.25, 10.31], [1.73, 8.68, 0.35], [1.65, 2.77, 3.62], [5.26, 0.68, 8.94], [4.09, 1.3, 4.73], [7.34, 0.3, 6.81], [1.37, 4.5, 0.03], [1.52, 9.84, 7.15], [9.94, 3.77, 4.11], [10.72, 2.62, 1.46], [5.78, 2.47, 2.51], [0.39, 10.54, 9.81], [8.51, 6.01, 8.23], [5.73, 5.74, 9.87], [8.7, 8.65, 2.47], [8.72, 6.31, 4.05], [0.03, 4.74, 8.4], [6.88, 7.78, 0.28], [2.47, 8.89, 3.16], [4.04, 7.26, 4.97]], "Zr": [[7.22, 3.38, 6.42], [0.98, 2.15, 6.57], [5.58, 5.95, 7.03], [7.93, 8.89, 8.82], [0.06, 0.03, 2.26]]}}, "density": {"method": "The volume that VASP's r²SCAN+rVV10 gave after the learned potential's quench.", "known_error": "It was 4% from the measured density (root mean square) in 45 oxide glasses and dense films.", "g_per_cm3": 4.06}, "thermal_conductivity": {"method": "Calculated by the harmonic theory of Allen and Feldman, in r²SCAN+rVV10 without spin, by our plane-wave PAW DFT code. That relaxed the cell's atoms again at its volume, to 0.003 eV/Å, and found its force constants by perturbation theory, at 500 eV and Γ. They were interpolated to 4×4×4 wavevectors, with the long-ranged forces of the Born charges. A mode's diffusivity sums its couplings to the others by the heat flux, and we gave that sum's delta function a Gaussian's standard deviation of 1.4 meV, which is four spacings of the lower half of the modes. The modes have Bose–Einstein statistics, and the structure is frozen at every temperature. Anharmonicity, the long free paths of sound waves, any electrons' heat and a film's interfaces are left out.", "known_error": "It usually reads low, and it failed its check on films. For about 55 bulk oxide glasses at room temperature, it gave a median 0.8 of the measured value, and 0.65 to 1.1 for eight in ten. About a quarter of those were measured as diffusivities, which we multiplied by our own heat capacities. For 19 oxide and nitride films the median was 0.8 too, but that range was 0.5 to 1.6, and it predicted the changes between one laboratory's films no better than assuming none. In–Zn and In–Ga–Zn oxides read 0.45 to 0.75, and no oxide of Hf or Zr could be checked. Other temperatures are nearly unchecked, and the cold values can be much lower still, as Si₃N₄'s was at 100 K.", "at_300_k_w_per_m_k": 0.751, "along_x_y_and_z_at_300_k_w_per_m_k": [0.734, 0.74, 0.78], "by_temperature_w_per_m_k": {"100 K": 0.357, "150 K": 0.504, "200 K": 0.612, "250 K": 0.691, "300 K": 0.751, "400 K": 0.834, "500 K": 0.885, "600 K": 0.918}}, "dielectric_response": {"method": "Perturbation theory in r²SCAN+rVV10 by our DFT code, on a shifted 2×2×2 mesh, with the ions' part from the harmonic modes at Γ. One soft mode can dominate that part in a cell.", "known_error": "These weren't themselves checked against measurements. In 356 oxide cells both constants were a median 2% above those of a method in VASP, whose static constant erred by about 25% against measured oxides. That one was 1.6 to 1.8 times too high for five of nine films with much La or Zr, and only 0.4 to 0.6 of the four highest measured constants, those of Nb₂O₅, SrTa₂O₆, LaLuO₃ and a bismuth borate.", "electronic_dielectric_constant": 3.78, "static_dielectric_constant": 13.7, "mean_born_charges_e": {"La": 4.14, "N": -2.55, "O": -2.08, "Si": 3.27, "Zr": 4.57}}, "run_times": ["r²SCAN+rVV10 relaxation, perturbation theory with a field and Allen–Feldman sums in our DFT code (102 atoms): 481 s on 16 vCPUs (AMD EPYC)."]}